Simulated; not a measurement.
{"formula": "La6Bi2PTe3", "space_group": "C2/m", "property": "orbital make-up of the electronic states", "method": {"name": "r²SCAN+rVV10, with Löwdin's projections of the states", "program": "our DFT code", "known_error": "In our tests on 61 crystals, our DFT code and VASP agreed within 0.05 eV on a centre and 1 point on a share nine times in ten, but another choice of orbitals often changes a share by 10 to 60% of itself, and typically moves a centre by 0.1 eV, or by 0.3 for an early metal's d and 0.7 for a metal's p."}, "notes": ["Our DFT code projects the states on free atoms' orbitals, made orthogonal by Löwdin's method, and our own script averages over energy, so counts and shares are approximate.", "A shell's centre is the mean energy of the middle 80% of its filled states, over all its element's atoms, and its marks are the means around their 10% and 90% points. Its count includes its share of the bonds, so a formally empty shell has one too.", "Energies are from the Fermi level, and states are counted down to −12 eV, or −17 for La 5d, Bi 6s, Bi 6p, P 3p, Te 5s and Te 5p. A shell may have gaps between its marks, so its centre is a mean and needn't be a level. Weight in a distant band can pull a mark far out, and the centre too.", "Densities of states are of both spins, and are converged to about 5%, except beside narrow peaks and in dips. Those at the Fermi level are averaged over about 0.1 eV, so beside a steep edge they take in its tail.", "The rest of the states lies in shells that aren't named, such as most elements' outer s, or in no orbital, as between the atoms. Most metals' empty p shells aren't projected on, so their neighbours' counts and shares take in part of that weight.", "The d shell of La is wide enough to take in part of the neighbours' states, so its weight in the filled states and at the Fermi level can be too high.", "The f shell of La is empty in the free atom, so its count is mixed in from other states, and its weight in the filled states and at the Fermi level depends much on the projection.", "These states are calculated without spin–orbit coupling, which would split Bi 6p and Te 5p."], "structure": {"cell": {"a": 19.913, "b": 4.537, "c": 9.177, "beta": 103.36}, "sites": [["La", "4i", 0.1533, 0, 0.0774], ["La", "4i", 0.1659, 0, 0.5835], ["La", "4i", 0.4986, 0, 0.2203], ["Bi", "4i", 0.3338, 0, 0.666], ["P", "2a", 0, 0, 0], ["Te", "2c", 0, 0, 0.5], ["Te", "4i", 0.3289, 0, 0.1632]], "relaxed_in": "r²SCAN+rVV10", "starting_structure": "a calculated one from the Alexandria database"}, "values": {"filled_shells": {"La 5d": {"electrons_per_atom": 2.1, "centre_eV": null, "lower_mark_eV": null, "upper_mark_eV": -0.3}, "La 4f": {"electrons_per_atom": 0.2, "centre_eV": -2.05, "lower_mark_eV": -4.6, "upper_mark_eV": -0.2}, "Bi 6s": {"electrons_per_atom": 1.5, "centre_eV": -10.8, "lower_mark_eV": -10.9, "upper_mark_eV": -10.7}, "Bi 6p": {"electrons_per_atom": 3.6, "centre_eV": -2.24, "lower_mark_eV": -3.3, "upper_mark_eV": -1.7}, "P 3p": {"electrons_per_atom": 3.8, "centre_eV": -2.71, "lower_mark_eV": -3.4, "upper_mark_eV": -2.3}, "Te 5s": {"electrons_per_atom": 1.6, "centre_eV": -11.96, "lower_mark_eV": -12.1, "upper_mark_eV": -11.7}, "Te 5p": {"electrons_per_atom": 4.4, "centre_eV": -3.71, "lower_mark_eV": -4.4, "upper_mark_eV": -2.6}}, "states_at_the_fermi_level_per_eV_per_atom": 0.41, "mean_states_per_eV_per_atom_in_ranges_from_the_fermi_level": {"−1.5 to 0 eV": 0.18, "−0.3 to 0 eV": 0.43, "0 to 0.3 eV": 0.36, "0 to 1.5 eV": 1.18}, "shares_at_the_fermi_level_percent": {"La 5d": 76, "La 4f": 11, "Te 5p": 4, "Bi 6p": 3, "P 3p": 1, "the rest": 4}, "states_at_the_fermi_level_per_eV_per_atom_of_its_element": {"La 5d": 0.62, "La 4f": 0.093, "Bi 6s": 0.003, "Bi 6p": 0.08, "P 3p": 0.032, "Te 5s": 0.002, "Te 5p": 0.059}}, "ground_state": {"method": "r²SCAN+rVV10", "program": "our DFT code", "energy_above_hull_meV_per_atom": 18, "magnetic_order": "none"}, "notes_on_the_results": {"notes": ["Part of La 5d lies far down, among the s bands, which pull its lower mark down to −8.0 eV, and can pull its centre too, which comes out at −2.76 eV, so neither is given as a value.", "Within 1.5 eV of the Fermi level the density of states, per eV and atom and averaged over about 0.1 eV, is highest (6.46) at the upper end of that range. Within 1.5 eV of the Fermi level it is lowest (0.009) at −1.15 eV."]}, "run_times": {"this_property": ["Our DFT code, r²SCAN+rVV10 single point with density of states (12 atoms, 256 k-points, 1,800-point k-mesh for the density of states): 2.3 min on 16 vCPUs (AMD EPYC)."]}}